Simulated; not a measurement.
{"formula": "RbCa2Ta3O10", "space_group": "P4/mmm", "property": "band gap", "method": {"name": "HSE06, without phonons or spin–orbit coupling, but for the values that name the coupling", "program": "dft", "known_error": "In our tests on 25 oxides of early transition metals to which it gave 2 to 4 eV, HSE06 missed the measured gap, mostly an edge of absorption, by 0.4 eV on average, and was usually too wide."}, "notes": ["The change that spin–orbit coupling makes to the gap is from HSE06 made self-consistent with it."], "structure": {"cell": {"a": 3.902, "c": 15.117}, "sites": [["Rb", "1a", 0, 0, 0], ["Ca", "2g", 0, 0, 0.3501], ["Ta", "1d", 0.5, 0.5, 0.5], ["Ta", "2h", 0.5, 0.5, 0.219], ["O", "2e", 0, 0.5, 0.5], ["O", "2h", 0.5, 0.5, 0.1014], ["O", "2h", 0.5, 0.5, 0.371], ["O", "4i", 0, 0.5, 0.2472]], "relaxed_in": "r²SCAN", "starting_structure": "a measured one from the Crystallography Open Database"}, "values": {"band_gap_eV": 3.69, "gap_type": "indirect", "valence_top_at": "A", "conduction_bottom_at": "Γ", "least_direct_gap_eV": 4.1, "least_direct_gap_at": "Γ", "band_gap_with_spin_orbit_eV": 3.67, "least_direct_gap_with_spin_orbit_eV": 4.03}, "ground_state": {"method": "r²SCAN", "program": "dft", "energy_above_hull_meV_per_atom": 38, "band_gap_eV": 2.73, "band_gap_with_spin_orbit_eV": 2.71, "magnetic_order": "none"}, "run_times": {"this_property": ["HSE06 single point with band energies (16 atoms, 36 k-points, bands at 4 k-points): 12 s on 16 vCPUs (AMD EPYC).", "HSE06 single point (16 atoms, 18 k-points): 9 s on 16 vCPUs (AMD EPYC).", "HSE06+SOC single point (16 atoms, 18 k-points): 29 s on 16 vCPUs (AMD EPYC).", "Together these used 13 vCPU-minutes."]}}